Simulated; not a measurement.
{"material": "amorphous Si₅₇Hf₂₉Pb₁₄ oxide", "family": "optical oxide films and glasses", "design": {"base": "Si", "second": "Hf", "second_percent": 29, "third": "Pb", "third_percent": 14, "fourth": null, "fourth_percent": 0}, "nominal_atomic_percent": {"Hf": 10.14, "O": 65.03, "Pb": 4.9, "Si": 19.93}, "method": "One cell of this glass, which learned potentials quenched from the melt and DFT then relaxed. One cell's values scatter about the glass's. Springs kept the hot anions from pairing. So fast a quench leaves more disorder than a real glass has, and the composition may really crystallise or unmix. VASP then calculated the cells in r²SCAN+rVV10 at one k-point, without spin. A cell counts as relaxed if no force is over 0.15 eV/Å. A learned potential proposes how the ions follow a strain or a field, and directions in which it slides are pinned. That can leave one cell's modulus a fifth too high. The moduli are Voigt's averages, an upper bound. Neighbours are counted within 1.32 times the cation's usual distance to its three nearest anions, and their means are over the cations. The mean bond length averages each kind of bond's median. The formation energy is from the elements' crystals and molecules, whose runs had their own cutoff and k-meshes, with no correction. The electrons' responses are plain r²SCAN's. The spectrum is of independent electrons on a finer mesh, with the empty bands raised by HSE06's shift. Tauc's line is fitted where α is 30,000 to 200,000 per cm, and no gap is given where it ends well below the cells' lowest transitions. The index is at 633 nm, from ε∞ in a finite field, with that spectrum's dispersion.", "check_against_measurements": {"summary": "Against measurements on dense films and bulk glasses of oxides and oxynitrides, this method's mean error, and its root-mean-square error in a change, were: density 1% low and 5% (45 cases); Young's modulus 18% low and 21% (29 cases); index 1% high and 3% (34 cases); dielectric constant κ 3% low and 37% (76 cases); Tauc gap 13% low and 23% (31 cases, and 1 with no value). Over amorphous materials of all sorts, they were 1% high and 2% for 50 bond lengths, and 1% high and 13% for 53 coordination numbers. No formation energy or thermal conductivity was compared.", "properties": {"density": {"bar": "met", "least_change_taken_as_resolved": "12%"}, "Young's modulus": {"bar": "missed, with an error in a change of 21% (23% among films), against a bar of 11% and 64% for predicting no change", "least_change_taken_as_resolved": "26%"}, "refractive index": {"bar": "missed, with an error in a change of 4.1% among films, against a bar of 3.5% and 19% for predicting no change", "least_change_taken_as_resolved": "7%"}, "dielectric constant κ": {"bar": "missed, with an error in a change of 37% (45% among films), against a bar of 15% and 90% for predicting no change", "least_change_taken_as_resolved": "57%"}, "Tauc gap": {"bar": "missed, with an error in a change of 23%, against a bar of 9% and 39% for predicting no change", "least_change_taken_as_resolved": "26%"}, "mean bond length": {"bar": "missed, with an error in a change of 2.7% among films, against a bar of 2% and 22% for predicting no change", "least_change_taken_as_resolved": "4%"}, "mean coordination number": {"bar": "missed, with an error in a change of 13% (15% among films), against a bar of 10% and 69% for predicting no change", "least_change_taken_as_resolved": "17%"}}}, "atoms_in_the_cell": {"Hf": 10, "O": 65, "Pb": 5, "Si": 20}, "density_g_per_cm3": 4.881, "youngs_modulus_gpa": 69.023, "mean_coordination": 4.743, "mean_bond_length_angstrom": 1.933, "formation_energy_ev_per_atom": -3.007, "static_dielectric_constant": 8.311, "refractive_index": 1.727, "tauc_gap_ev": 5.017, "bulk_modulus_gpa": 42.784, "shear_modulus_gpa": 28.033, "electronic_dielectric_constant": 2.915, "hse06_gap_between_levels_at_gamma_ev": 5.088, "failures": [], "structure_from_the_learned_potential": {"cubic_cell_side_angstrom": 11.491, "positions_angstrom": {"Hf": [[2.775, 5.794, 7.682], [8.031, 0.841, 7.823], [2.686, 4.914, 4.306], [7.086, 8.555, 0.635], [6.553, 11.059, 2.961], [1.902, 8.444, 5.609], [0.175, 4.072, 2.025], [5.565, 4.191, 3.036], [7.826, 9.078, 6.043], [3.922, 9.153, 0.399]], "O": [[5.177, 3.946, 1.113], [10.684, 10.838, 2.257], [7.309, 9.354, 10.335], [9.733, 9.355, 4.287], [4.878, 10.608, 10.556], [2.102, 9.629, 4.025], [4.325, 4.599, 7.664], [7.012, 10.006, 4.536], [1.229, 2.319, 2.264], [6.673, 5.831, 3.273], [5.854, 9.997, 1.373], [8.654, 10.473, 7.355], [5.615, 1.127, 4.01], [3.967, 7.11, 8.608], [10.497, 6.164, 9.438], [4.716, 2.293, 6.323], [4.587, 10.264, 3.521], [6.391, 11.462, 8.762], [0.256, 7.546, 4.834], [8.238, 9.577, 2.133], [3.279, 3.337, 10.699], [10.176, 0.949, 8.132], [8.888, 5.212, 7.652], [1.875, 5.059, 9.293], [2.195, 4.128, 6.236], [8.423, 6.993, 0.823], [8.965, 2.749, 6.853], [2.654, 0.63, 3.478], [9.181, 6.541, 3.424], [4.017, 5.747, 2.833], [2.911, 5.702, 0.196], [0.025, 2.601, 6.441], [7.846, 2.191, 9.393], [1.848, 8.017, 7.725], [10.406, 5.541, 1.324], [8.086, 0.865, 2.555], [10.642, 3.608, 8.716], [5.386, 7.71, 0.355], [3.985, 8.741, 5.771], [4.709, 11.282, 6.302], [8.408, 4.769, 5.116], [6.654, 3.951, 6.873], [0.216, 9.696, 6.152], [3.719, 1.745, 1.219], [3.775, 9.793, 8.102], [11.45, 5.249, 6.887], [8.026, 2.655, 0.523], [2.915, 10.453, 1.509], [2.668, 6.513, 5.542], [7.391, 7.246, 5.282], [3.464, 3.198, 3.355], [9.678, 8.181, 6.569], [0.586, 4.21, 4.34], [4.792, 4.566, 5.029], [7.315, 3.301, 2.939], [7.01, 1.048, 6.204], [1.64, 5.524, 2.506], [5.586, 2.154, 10.781], [10.475, 8.223, 1.96], [9.967, 2.823, 2.336], [2.722, 8.857, 10.282], [0.87, 4.065, 0.165], [7.311, 0.288, 11.166], [6.193, 9.129, 7.125], [3.01, 7.843, 1.732]], "Pb": [[4.117, 0.575, 8.974], [11.187, 0.931, 3.585], [10.619, 9.741, 8.192], [9.03, 5.176, 10.859], [5.102, 8.003, 3.856]], "Si": [[10.699, 8.613, 5.383], [5.515, 1.049, 5.604], [9.644, 6.844, 1.912], [9.798, 9.573, 2.61], [2.166, 4.551, 10.796], [7.229, 1.876, 10.833], [4.436, 2.843, 0.232], [0.606, 4.038, 5.961], [10.444, 5.184, 8.2], [8.369, 2.391, 2.138], [4.762, 9.722, 6.769], [8.193, 4.202, 6.601], [7.899, 6.085, 4.291], [3.053, 10.558, 3.11], [2.915, 6.265, 1.702], [5.087, 3.87, 6.479], [6.474, 10.726, 10.234], [2.798, 1.948, 2.552], [10.421, 2.429, 7.628], [3.061, 8.43, 8.782]]}}, "structure_relaxed_by_dft": {"cubic_cell_side_angstrom": 11.459, "positions_angstrom": {"Hf": [[2.745, 5.78, 7.642], [8.04, 0.836, 7.792], [2.693, 4.894, 4.288], [7.044, 8.512, 0.619], [6.513, 11.01, 2.946], [1.88, 8.42, 5.596], [0.173, 4.048, 2.034], [5.548, 4.165, 3.025], [7.797, 9.044, 6.043], [3.9, 9.16, 0.411]], "O": [[5.141, 3.945, 1.105], [10.601, 10.842, 2.273], [7.256, 9.308, 10.281], [9.675, 9.318, 4.295], [4.83, 10.586, 10.479], [2.054, 9.612, 4.018], [4.298, 4.592, 7.652], [6.968, 9.986, 4.549], [1.241, 2.307, 2.247], [6.66, 5.809, 3.242], [5.817, 9.992, 1.317], [8.657, 10.427, 7.33], [5.582, 1.128, 3.982], [3.945, 7.091, 8.567], [10.516, 6.234, 9.384], [4.745, 2.286, 6.336], [4.562, 10.223, 3.485], [6.382, 11.437, 8.701], [0.245, 7.497, 4.809], [8.172, 9.517, 2.148], [3.241, 3.307, 10.671], [10.153, 0.963, 8.168], [8.918, 5.233, 7.601], [1.843, 5.031, 9.252], [2.225, 4.073, 6.193], [8.411, 6.973, 0.796], [8.961, 2.754, 6.847], [2.651, 0.636, 3.504], [9.151, 6.554, 3.41], [4.012, 5.743, 2.823], [2.885, 5.683, 0.185], [0.046, 2.588, 6.462], [7.829, 2.202, 9.341], [1.806, 7.99, 7.714], [10.404, 5.539, 1.339], [8.033, 0.84, 2.519], [10.632, 3.645, 8.714], [5.33, 7.679, 0.399], [3.955, 8.714, 5.739], [4.717, 11.25, 6.286], [8.403, 4.743, 5.08], [6.657, 3.985, 6.876], [0.195, 9.64, 6.152], [3.735, 1.719, 1.221], [3.726, 9.772, 8.062], [0.045, 5.25, 6.876], [8.008, 2.646, 0.51], [2.855, 10.447, 1.507], [2.649, 6.487, 5.535], [7.348, 7.215, 5.27], [3.477, 3.187, 3.343], [9.636, 8.1, 6.559], [0.582, 4.181, 4.322], [4.794, 4.554, 5.015], [7.295, 3.28, 2.936], [7.037, 1.055, 6.152], [1.645, 5.487, 2.498], [5.57, 2.152, 10.733], [10.446, 8.229, 1.951], [9.937, 2.798, 2.34], [2.703, 8.821, 10.267], [0.831, 4.051, 0.154], [7.288, 0.28, 11.098], [6.161, 9.082, 7.126], [2.98, 7.838, 1.736]], "Pb": [[4.102, 0.634, 8.866], [11.18, 0.926, 3.622], [10.579, 9.586, 8.232], [9.098, 5.131, 10.811], [5.106, 7.945, 3.831]], "Si": [[10.651, 8.556, 5.373], [5.527, 1.049, 5.583], [9.623, 6.842, 1.898], [9.739, 9.554, 2.62], [2.134, 4.529, 10.757], [7.212, 1.873, 10.78], [4.421, 2.83, 0.22], [0.631, 4.006, 5.943], [10.465, 5.22, 8.168], [8.343, 2.369, 2.125], [4.736, 9.685, 6.749], [8.198, 4.207, 6.582], [7.878, 6.065, 4.273], [3.021, 10.529, 3.108], [2.903, 6.256, 1.687], [5.091, 3.876, 6.479], [6.429, 10.689, 10.174], [2.806, 1.934, 2.548], [10.403, 2.438, 7.654], [3.034, 8.408, 8.763]]}}, "run_times": ["melt and quench on the learned potential PET-MAD-S 1.6 (with VASP's single points, to correct its pressure), 6 runs (100 to 103 atoms): 6,808 to 7,709 s each on 4 vCPUs (AMD EPYC).", "r²SCAN+rVV10 relaxation in VASP, 6 runs (100 to 103 atoms): 456 to 1,922 s each on 16 vCPUs (AMD EPYC, Intel Xeon).", "r²SCAN response to a field in VASP, 4 runs (100 atoms): 865 to 1,629 s each on 16 vCPUs (AMD EPYC, Intel Xeon).", "r²SCAN+rVV10 force constants in VASP, 4 runs (100 atoms): 416 to 871 s each on 16 vCPUs (AMD EPYC, Intel Xeon).", "r²SCAN+rVV10 elastic constants in VASP, 6 runs (100 to 103 atoms): 743 to 2,117 s each on 16 vCPUs (AMD EPYC, Intel Xeon).", "HSE06 levels in VASP, 4 runs (100 atoms): 237 to 289 s each on 16 vCPUs (AMD EPYC).", "r²SCAN optical spectrum in VASP, 4 runs (100 atoms): 438 to 842 s each on 16 vCPUs (AMD EPYC, Intel Xeon).", "r²SCAN response to a field in VASP (again, by damped steps, as the Born charges had missed their sum rule), 2 runs (100 atoms): 1,387 to 2,604 s each on 16 vCPUs (AMD EPYC, Intel Xeon)."]}